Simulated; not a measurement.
{"formula": "CsTlMgBr6", "space_group": "P312", "property": "band gap", "method": {"name": "HSE06, without phonons or spin–orbit coupling, but for the values that name the coupling", "program": "dft", "known_error": "In our tests on 150 semiconductors to which it gave 1 to 4 eV, HSE06 missed the measured gap by 0.3 eV on average, and was up to about 1 eV too narrow in ionic ones."}, "notes": ["The change that spin–orbit coupling makes to the gap is from HSE06 made self-consistent with it.", "In our tests on 16 gaps under 4 eV, HSE06 with the coupling was 0.2 eV narrower than measured on average, and it can be 1 eV narrower in an ionic crystal."], "values": {"band_gap_eV": 2.78, "gap_type": "direct", "valence_top_at": "Γ", "conduction_bottom_at": "Γ", "least_direct_gap_eV": 2.78, "band_gap_with_spin_orbit_eV": 2.64, "least_direct_gap_with_spin_orbit_eV": 2.64}, "structure": {"cell": {"a": 6.959, "c": 8.138}, "sites": [["Cs", "1a", 0, 0, 0], ["Tl", "1d", "1/3", "2/3", 0.5], ["Mg", "1f", "2/3", "1/3", 0.5], ["Br", "6l", 0.3705, 0.0101, 0.307]], "relaxed_in": "r²SCAN+rVV10", "starting_structure": "a calculated one from the Alexandria database"}, "ground_state": {"method": "r²SCAN+rVV10", "program": "dft", "energy_above_hull_meV_per_atom": 47, "band_gap_eV": 2.13, "band_gap_with_spin_orbit_eV": 2.01, "magnetic_order": "none"}, "notes_on_the_results": {"notes": ["The valence bands are as high at A, to within 0.01 eV."]}, "run_times": {"this_property": ["HSE06 single point with band energies, 2 runs (9 atoms): 7 s (12 k-points, bands at 2 k-points) and 20 s (48 k-points, bands at 6 k-points) on 16 vCPUs (AMD EPYC).", "HSE06+SOC single point with band energies (9 atoms, 12 k-points, bands at 2 k-points): 40 s on 16 vCPUs (AMD EPYC).", "Together these used 18 vCPU-minutes."]}}